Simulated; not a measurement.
{"formula": "Cu2CdSnS4", "space_group": "I-42m", "property": "core-level binding energy in X-ray photoemission", "of": {"line": "S 2p3/2"}, "method": {"name": "HSE06 without the valence electrons' spin–orbit coupling, with a core electron taken out of one atom in a supercell of 64 atoms, and the valence electrons relaxed (ΔSCF)", "program": "dft", "known_error": "In our tests without moments, this calculation in HSE06 missed 25 measured lines of B to Ti by 0.45 eV on average, mostly on the low side."}, "notes": ["The hole leaves the supercell charged. The DFT code adds 0.19 eV for its periodic images, with the electrons' permittivity of 9.4 to 10.9 that it gives in r²SCAN.", "Counted from the valence band's top, an energy tells as much of that top as of the atom's charge, and a spectrum that is counted from the Fermi level would lie higher.", "The energies are the calculation's own, with no measured line to set their scale. In the supercell, the DFT code's search for a lower state of the electrons was off. Satellites, vibrations and surfaces are left out.", "The remaining notes are on the crystal's structure and ground state.", "r²SCAN puts Cu's and Ag's filled d levels too high, so such a compound's gap is typically 0.6 to 1.1 eV too narrow, and can close."], "structure": {"cell": {"a": 5.582, "c": 10.882}, "sites": [["Cu", "4d", 0, 0.5, 0.25], ["Cd", "2a", 0, 0, 0], ["Sn", "2b", 0, 0, 0.5], ["S", "8i", 0.2416, 0.2416, 0.3603]], "relaxed_in": "r²SCAN", "starting_structure": "a calculated one from the Materials Project"}, "values": {"binding_energy_from_the_valence_band_top_eV": 161.25, "counted_from": "the valence band's top"}, "ground_state": {"method": "r²SCAN", "program": "dft", "energy_above_hull_meV_per_atom": 6, "magnetic_order": "none"}, "notes_on_the_results": {"notes": ["The same calculation in plain r²SCAN gives 163.84 eV. Part of that difference is the core's own, and alike in all of the element's crystals."]}, "run_times": {"this_property": ["HSE06 single point (8 atoms, 72 k-points): 21 s on 16 vCPUs (AMD EPYC).", "r²SCAN DFPT permittivity and Born charges with their ground state (8 atoms, 200 k-points, 10×10×10 k-mesh for the density and further k-points of its own for the field's response): 50 s on 16 vCPUs (AMD EPYC).", "pydefect, image-charge correction: 2 s on 4 vCPUs (AMD EPYC).", "HSE06 ΔSCF core-level binding energy from a ground state and a spin-polarised core-hole run (64 atoms, 9 k-points): 44 min on 32 vCPUs (Intel Xeon).", "r²SCAN single point (8 atoms, 72 k-points): 10 s on 4 vCPUs (AMD EPYC).", "r²SCAN ΔSCF core-level binding energy from a ground state and a spin-polarised core-hole run (64 atoms, 9 k-points): 2.8 min on 16 vCPUs (AMD EPYC).", "Together these used 24 vCPU-hours."]}}